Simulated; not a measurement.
{"formula": "FrEu2Cr2F11", "space_group": "I4/mmm", "property": "band gap", "method": {"name": "HSE06, without phonons or spin–orbit coupling", "program": "our DFT code", "known_error": "In our tests on three rock-salt chalcogenides of divalent europium, HSE06's gap was 1 to 1.5 eV narrower than the measured one, and we have no test on its other compounds."}, "notes": ["The least direct gap is taken within one spin.", "With divalent europium this gap depends on the code: VASP's is usually about 0.3 eV narrower than our DFT code's.", "HSE06 can hold up moments and open a false gap in a compound that is really a metal, as many with one d electron or a mixed valence are.", "HSE06 with spin–orbit coupling isn't set up here for magnets.", "Spin–orbit coupling, which is left out, may change this gap.", "Coordinates of k are in the reciprocal axes of the conventional cell.", "The remaining notes are on the crystal's structure and ground state.", "Nearly all the compounds of Fr from which the hull is built are copies of like elements' compounds, so a missing competing phase is likelier than usual.", "r²SCAN can make the volume of a compound of divalent Eu 5% too small.", "Going by its formulas, the lowest mixture of competing phases holds more trivalent Eu than the crystal does. r²SCAN binds that ion too weakly, and so puts the crystal too low against that mixture, by up to about 30 meV per atom.", "r²SCAN+U can choose the wrong magnetic order, or give one to a crystal that really has none."], "caution": "Some of these results are doubtful; see the notes after them.", "values": {"band_gap_eV": 1.77, "gap_type": "between opposite spins", "valence_top_at": "zone-boundary point k = (0, 0, 1)", "conduction_bottom_at": "zone-boundary point k = (0, 0, 1)", "least_direct_gap_eV": 3.01, "least_direct_gap_at": "zone-boundary point k = (0.5, 0.5, 0)", "band_gap_with_spin_orbit_eV": null, "sizes_of_the_largest_moments_within_atomic_spheres_μB": {"Eu": 6.85, "Cr": 2.42}}, "structure": {"cell": {"a": 5.801, "c": 15.194}, "sites": [["Fr", "2a", 0, 0, 0], ["Eu", "4d", 0, 0.5, 0.25], ["Cr", "4e", 0, 0, 0.3708], ["F", "2b", 0, 0, 0.5], ["F", "4e", 0, 0, 0.2455], ["F", "16m", 0.2317, 0.2317, 0.3579]], "relaxed_in": "r²SCAN+U (U = 1 eV on Cr)", "starting_structure": "a guess, made by putting other elements into another crystal's structure, with its cell estimated from like compounds, by learned potentials and a fit to DFT's volumes"}, "ground_state": {"method": "r²SCAN+U", "program": "our DFT code", "energy_above_hull_meV_per_atom": 63, "band_gap_eV": 0.0, "band_gap_with_spin_orbit_eV": 0.0, "magnetic_order": "ferrimagnetic", "kind_of_order_is_decided_in_this_method": false}, "notes_on_the_results": {"notes": ["The valence top is in the majority spin, and the conduction bottom in the other.", "HSE06's run for the gap ends with other moments than the ground state's: the net moment per formula unit goes from 7.66 to 8.00 μB.", "The structure was relaxed as a metal's, since r²SCAN+U leaves it no gap.", "The remaining notes are on the crystal's structure and ground state.", "The lowest calculated mixture of competing phases rests on the fitted energy of Cr, with which that metal's compounds are usually off by 0.1 eV for each of its atoms, and seldom by over 0.3. Alloys and other metal-rich compounds of Cr are left out in r²SCAN+U, and one of them might lower the mixture.", "The magnetic order is undecided, since the lowest states are too close to rank with confidence.", "The ground state's Fermi level lies about 0.2 eV below a gap of about 0.4 eV, with 1 hole between them for every 16 atoms. r²SCAN puts europium's filled 4f states too high, which often closes a gap, and then makes its magnetic order unreliable. In that functional the crystal's electrons nearly fill whole bands, so the real one may well be a semiconductor.", "Spin–orbit coupling takes the ground state's density of states at the Fermi level from 0.72 to 1.11 per eV per atom. So large a change may come from a sharp peak, and is then unreliable."]}, "run_times": {"this_property": ["Our DFT code, HSE06 single point with band energies (16 atoms, 32 k-points, bands at 2 k-points, spin-polarised): 29 s on 32 vCPUs (Intel Xeon)."]}}